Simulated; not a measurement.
{"formula": "Sr2CaGa2", "space_group": "P4/mbm", "property": "orbital make-up of the electronic states", "method": {"name": "r²SCAN, with Löwdin's projections of the states", "program": "our DFT code", "known_error": "In our tests on 61 crystals, our DFT code and VASP agreed within 0.05 eV on a centre and 1 point on a share nine times in ten, but another choice of orbitals often changes a share by 10 to 60% of itself, and typically moves a centre by 0.1 eV, or by 0.3 for an early metal's d and 0.7 for a metal's p."}, "notes": ["Our DFT code projects the states on free atoms' orbitals, made orthogonal by Löwdin's method, and our own script averages over energy, so counts and shares are approximate."], "caution": "Some of these results are doubtful; see the notes after them.", "structure": {"cell": {"a": 8.208, "c": 4.858}, "sites": [["Sr", "4g", 0.1749, 0.6749, 0], ["Ca", "2b", 0, 0, 0.5], ["Ga", "4h", 0.3925, 0.8925, 0.5]], "relaxed_in": "r²SCAN", "starting_structure": "a calculated one from the Alexandria database"}, "values": {"filled_shells": null, "shares_at_the_fermi_level_percent": null}, "ground_state": {"method": "r²SCAN", "program": "our DFT code", "energy_above_hull_meV_per_atom": 67, "magnetic_order": "ferromagnetic", "kind_of_order_is_decided_in_this_method": false}, "notes_on_the_results": {"notes": ["A run for this analysis departs from the ground state's: a moment differs by 0.23 μB. So one of the two isn't converged, or they are in different states. For that reason its figures, which follow, don't count as the crystal's values. Filled states per atom, of the shells that this analysis covers, with their centre, and in brackets their mean energies around the 10% and the 90% mark: Ga 4s, 1.5 electrons at −5.67 eV (−7.08 to −2.92); Ga 4p, 3.0 electrons at −1.10 eV (−3.68 to −0.15). Energies are from the Fermi level, and states are counted down to −17 eV. A shell may have gaps between its marks, and a little weight in a distant band can pull either one far out.", "A run for this analysis departs from the ground state's: a moment differs by 0.23 μB. So one of the two isn't converged, or they are in different states. For that reason its figures, which follow, don't count as the crystal's values. States at the Fermi level, per eV and per atom of each element: Sr 4d 0.653, Ca 3d 0.539, Ga 4s 0.019 and Ga 4p 1.117. So the states there are 29% Sr 4d, 12% Ca 3d, 1% Ga 4s, 50% Ga 4p and 8% in other orbitals. The d shells of Sr and Ca are wide enough to take in part of their neighbours' states, so their shares can be too high. All the states, of both spins, per eV and atom: 0.891 at the Fermi level. Below it they average 1.182 over 0.3 eV and 0.783 over 1.5 eV, and above it 0.742 and 0.592. Within 1.5 eV of the Fermi level, and averaged over about 0.1 eV, that density is highest (1.24) at −0.15 eV, and stays above half of that from −0.78 to +0.72 eV. It is lowest (0.18) at +1.25 eV.", "The remaining notes are on the crystal's structure and ground state.", "The crystal's relaxation moved far from the starting structure.", "The magnetic order is undecided, since no order with opposed spins was tried. DFT often gives a metal weak moments that the real one lacks, so this one's may not be real."]}, "run_times": {"this_property": ["Our DFT code, r²SCAN single point with density of states, 8 runs (10 atoms, 896-point k-mesh for the density of states, spin-polarised): from 32 s to 80 s (both of those: 175 k-points) on 16 vCPUs, summing to 8.1 min.", "Of these, the runs added for the analysis of the shells (methods run: r²SCAN) used 71 vCPU-minutes.", "Of these, the runs added for the analysis of the Fermi level (methods run: r²SCAN) used 59 vCPU-minutes.", "A calculation may also rest on runs that weren't added for it."]}}